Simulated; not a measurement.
{"film": "amorphous InGaZnO₄ of low density (4.75 g/cm³)", "defect": "one added H", "method": "Plane-wave PAW DFT in VASP 6.6.1, with the potentials In_d, Ga_d_GW, Zn, O and H, at 450 eV, in a periodic amorphous cell of about 72 metal atoms, made self-consistent at the one k-point (¼, ¼, ¼). Each run begins with a rough one in PBEsol, which in a charged cell gives a BRMIX warning, as it starts from neutral atoms. Every run is a single point at a structure that r²SCAN relaxed in our DFT code, in a cell that a learned potential had quenched. A defect's structure is a minimum from a search about one site. It needn't be the lowest there, nor its charge the stable one. The cell has one defect for about 100 O, and a uniform background cancels any charge. Its O are matched to the perfect film's by the least movement, which also names any vacant site, and a distance from the defect is from the nearest of that site and its H. r²SCAN and LAK are meta-GGAs, and HSE06 is a screened hybrid. A shift is a core electron's binding energy, as XPS sees it, less its element's mean in the perfect cell. An initial-state shift has no hole, and is that of the depth of r²SCAN's 1s level, for the metals too. A shift with the hole comes from the cost in total energy of taking an electron from one atom's O 1s, In 3d, Ga 2p or Zn 2p shell and out of the cell, while the valence electrons relax, without spin, and the atoms and the other core electrons are held. That cost less the 1s level's depth is set against its mean over eight O, or two atoms of that metal, drawn at random from the perfect cell, and the difference is added to the initial-state shift. A defect's cell is aligned with the perfect one on the levels of the half of the atoms that lie furthest from the defect. The atoms described are any hydroxyl's O, the nearest metal to any H on metal and, where electrons are trapped, the nearby metal or pair of metals whose spheres gain most s electrons in r²SCAN. Beside an H, those must also match the metals that hold the electrons in our DFT code. If that leaves no O or no metal, the most changed one is added, which is that within 4 Å whose 1s level the defect moves most, up or down. In, Ga and Zn count as bonded to O within 2.65, 2.35 and 2.5 Å, and to H within 2.45, 2.2 and 2.25, and H to O within 1.3.", "film's_making": "The film is modelled by 8 cubic, periodic and stoichiometric cells of 168 atoms, with no surface and no hydrogen of their own. A learned potential cooled each from a melt, at 10 K/ps from 1,900 to 700 K, in a swollen box that it then released, which left it less dense, with wider voids. r²SCAN relaxed the cells to zero pressure, though a cube keeps a shear stress of about 1 GPa, and aged them: it put a vacancy (neutral, and +2) or a proton at each O, or a hydride beside each metal atom, relaxed, undid that and relaxed again, and kept any form that was over 0.04 eV lower with no O–O or metal–metal bond. A wider search can still find lower ones. A sputtered or ALD film isn't made so, and its structure may differ.", "known_errors": "An initial-state shift can have the wrong sign beside a defect: in our first 450 or so defects, r²SCAN's hole added 0.4 to 1.0 eV at a hydroxyl, and took 0.3 to 1.0 eV from a metal with trapped electrons, 0.2 ± 0.1 from a hydride's metal and 0.1 ± 0.2 from an O beside a vacancy. Beside a charged defect that was alone, with no free carriers, the shifts would be roughly 0.2 eV higher for each positive charge and lower for each negative one, which can be 100% of them, and that isn't added. The few drawn atoms leave the zero of the shifts with a hole unsure by about 0.04 eV, or 8% of a shift of 0.5 eV. In five defects' cells, a cutoff of 600 eV or four k-points moved r²SCAN's shifts by at most 0.01 eV, or 2% of their mean size. Between gases, such shifts were within about 5% of those of PySCF with all electrons, though each metal had only two or three gases. No larger cell was tried, and no second code has repeated a film.", "lab_check": "Against hydroxyls' measured O 1s shifts in eight crystalline hydroxides and oxyhydroxides, r²SCAN's were 14% (0.16 eV) off on average, mostly too small, which passes our bar of 25%. LAK's and HSE06's were 12% off. In amorphous InGaZnO₄, ZnGa₂O₄ and ZnAl₂O₄, seven separations of O 1s from a metal's line, less the same in that metal's own oxide, were 92% (0.23 eV) off in r²SCAN, which misses that bar, though the sources themselves scatter by 0.1 to 0.3 eV. The shifts of metal–metal bonds in GaSe and InSe had the right sign and were 33% too small, but are too few for a test. No shift at a vacancy or a hydride was checked.", "series": "XPS shifts: added H atoms in amorphous InGaZnO₄ of low density (4.75 g/cm³)", "cell": {"name": "cell 1, site 164", "atoms_with_no_defect": "In24 Ga24 Zn24 O96", "side_Å": 13.92, "film's_density_g/cm³": 4.75}, "charge": "+1", "hydrogen_is": "a hydroxyl", "atoms_within_4_Å_of_the_defect_or_described_below,_by_their_numbers_in_this_cell,_xyz_in_Å": "H 168: 0.00 0.00 0.00; O 146: 0.75 -0.62 -0.02; O 164: -1.83 0.98 -0.62; Ga 41: 0.60 -1.71 -1.60; Zn 54: -0.63 1.19 -2.11; Zn 70: -1.31 -2.22 0.65; Zn 69: 2.54 0.24 0.88; O 122: -0.08 -0.48 -2.78; O 142: -0.90 -2.76 -1.13; O 117: -0.41 -2.22 2.26; Zn 61: 1.26 2.91 -0.38; O 92: 2.34 2.17 0.94; Ga 37: -3.19 -0.24 -0.97; O 125: 0.80 2.45 -2.13; Ga 40: 0.91 -1.18 3.00; O 73: -3.10 -1.55 0.31; O 165: 0.27 0.45 3.56; O 91: 2.59 -0.76 2.55; O 131: 3.71 -0.78 -0.20; O 139: 2.13 -2.38 -2.28", "atoms": [{"line": "O 1s of atom 146", "is": "a hydroxyl's O", "neighbours_(and_how_many_O_each_metal_has)": "Ga at 1.93 Å (4 O), Zn at 2.18 Å (4 O); H at 0.975 Å", "from_the_defect_Å": 0.98, "in_the_perfect_film": "Ga at 1.91 Å (4 O), Zn at 2.07 Å (4 O), Zn at 2.09 Å (4 O), Zn at 2.12 Å (4 O)", "moved_from_there_Å": 0.19, "initial-state_shift_in_r²SCAN_eV": 0.96, "of_which_the_change_from_the_perfect_film_eV": 1.1, "shift_with_the_hole_eV": {"r²SCAN": 1.7, "LAK": 1.82, "HSE06": 1.72}}, {"line": "Zn 2p of atom 70", "is": "the most changed metal within 4 Å", "neighbours": "O at 1.85, 1.90 and 1.94 Å; nearest metal Ga at 2.99 Å", "from_the_defect_Å": 2.65, "in_the_perfect_film": "O at 1.89, 1.99, 2.00 and 2.09 Å; nearest metal Ga at 2.76 Å", "moved_from_there_Å": 0.67, "initial-state_shift_in_r²SCAN_eV": 0.91, "of_which_the_change_from_the_perfect_film_eV": 0.87, "shift_with_the_hole_eV": {"r²SCAN": 0.91, "LAK": 0.9, "HSE06": 0.98}}], "other_atoms_within_4_Å": {"columns": "the atom (and its neighbours), its distance from the defect in Å, its initial-state shift in r²SCAN, and the change in that from the perfect film, in eV", "rows": ["O 164 (InGaZn) 2.16 -0.04 0.30", "Ga 41 (4 O) 2.42 0.25 0.46", "Zn 54 (4 O) 2.51 -0.03 0.34", "Zn 69 (4 O) 2.70 -0.25 0.26", "O 122 (Ga2Zn) 2.82 -0.15 0.43", "O 142 (Ga2Zn) 3.11 0.70 0.61", "O 117 (InGaZn) 3.20 0.53 0.32", "Zn 61 (3 O) 3.20 0.32 0.08", "O 92 (GaZn2) 3.33 0.20 0.19", "Ga 37 (4 O) 3.34 0.25 0.21", "O 125 (InZn2) 3.35 0.12 0.19", "Ga 40 (4 O) 3.35 0.09 0.21", "O 73 (Ga2Zn) 3.48 0.59 0.29", "O 165 (InGaZn) 3.60 -0.06 0.09", "O 91 (GaZn2) 3.71 -0.21 0.14", "O 131 (GaZn2) 3.79 -0.64 0.13", "O 139 (GaZn2) 3.92 0.23 0.13"]}, "initial-state_shifts_in_r²SCAN_of_the_cell's_95_O_other_than_a_hydroxyl's": {"mean_change_from_the_perfect_film_of_the_11_within_4_Å_eV": 0.26, "greatest_eV": {"here": 1.23, "at_the_same_sites_in_the_perfect_film": 1.22}, "number_over_+0.8_eV": {"here": 4, "at_the_same_sites_in_the_perfect_film": 2}}, "rough_addition_to_the_shifts_beside_the_defect_if_it_were_alone,_with_no_background_or_free_carriers,_as_a_point_charge_in_the_film's_calculated_static_permittivity_eV": 0.3, "mean_seconds_for_one_hole_on_16_vCPUs,_with_the_last_two_starting_from_r²SCAN's_orbitals": {"the start in PBEsol": 661, "r²SCAN": 979, "LAK": 1180, "HSE06": 4490}, "run_times": ["r²SCAN ground state, with core levels and field gradients, in VASP, 2 runs (168 to 169 atoms): 685 to 1,005 s each on 16 vCPUs (AMD EPYC, Intel Xeon).", "single points with a core hole in r²SCAN, then LAK, then HSE06, in VASP, 2 runs (169 atoms): 4,634 to 9,993 s each on 16 vCPUs (AMD EPYC).", "LAK ground state, with core levels and field gradients, in VASP (169 atoms): 657 s on 16 vCPUs (Intel Xeon).", "HSE06 ground state, with core levels and field gradients, in VASP (169 atoms): 2,978 s on 16 vCPUs (Intel Xeon)."]}